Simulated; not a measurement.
{"formula": "ScIrSb", "space_group": "F-43m", "property": "Mössbauer parameters", "of": {"nucleus": "193Ir"}, "method": {"name": "r²SCAN", "program": "dft", "known_error": "In our tests its isomer shifts missed 7 measured ones by 0.12 mm/s on average, of a range of 2.5, but none was in an alloy."}, "notes": ["The parameters are for atoms at rest. They are calculated with harder PAW data than usual. Velocities are for the γ ray of 73 keV.", "The isomer shift is against Ir metal, from the density at the nucleus by a straight line that is fitted to the measured shifts of 7 sites. So few sites make the known error itself unsure, and five of them are complex ions, which we calculated in salts of our own choice.", "The line was fitted to shifts from −2.26 to +0.26 mm/s, so one outside that range may be further off.", "The values leave out spin–orbit coupling."], "structure": {"cell": {"a": 6.309}, "sites": [["Sc", "4a", 0, 0, 0], ["Ir", "4c", 0.25, 0.25, 0.25], ["Sb", "4b", 0.5, 0.5, 0.5]], "relaxed_in": "r²SCAN", "starting_structure": "a calculated one, made by putting other elements into a structure from the Materials Project or the Crystallography Open Database and relaxing it with the learned potential PET-OMat"}, "values": {"sites": {"Ir": {"isomer_shift_mm_per_s": 0.34, "quadrupole_splitting_mm_per_s": 0}}}, "ground_state": {"method": "r²SCAN", "program": "dft", "energy_above_hull_meV_per_atom": 0, "magnetic_order": "none"}, "notes_on_the_results": {"notes": ["By Löwdin's projections, Ir's d orbitals hold 8.27 electrons. These counts move charge from anions to cations, so they compare only between sites with like neighbours, and to about 0.03 electron."]}, "run_times": {"this_property": ["r²SCAN single point with electric field gradients, 2 runs (3 atoms, 800 eV cutoff): 22 s (18×18×18 k-mesh) and 59 s (25×25×25 k-mesh) on 4 vCPUs (AMD EPYC).", "r²SCAN single point (3 atoms, 15×15×15 k-mesh): 10 s on 4 vCPUs (AMD EPYC).", "Together these used 6.1 vCPU-minutes."]}}